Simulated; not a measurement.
{"formula": "AgNiSbS3", "space_group": "P2_12_12_1", "property": "point defect", "of": {"defect": "Ag vacancy"}, "method": {"name": "r²SCAN supercell at one k-point, searched from several starting structures in PBEsol, corrected for its size, and set against HSE06's band edges", "program": "VASP 6.6.1, with our DFT code for the band edges and the permittivity, and pydefect 0.10.1 for the correction"}, "notes": ["Charges from +1 to −1 were calculated, in a supercell of 96 atoms whose images lie 12.8 Å apart. There, at one mean-value k-point, away from Γ, VASP relaxed seven defect structures with PBEsol, and then, with r²SCAN, the best at each charge that the defect held. A relaxation stops, often at its first step in the second functional, once it is predicted to gain under 4 meV more in the first or 8 meV in the second, and that gain is counted. One that runs out of steps may have up to 50 meV left. The size correction (after Kumagai and Oba) uses a static permittivity of 15 to 21 by axis.", "This method can miss carriers that trap themselves on low-spin Co in its oxides, so it may miss one on Ni here, and a shallow level may in truth be deep.", "The remaining notes are on the crystal's structure and ground state.", "r²SCAN puts Cu's and Ag's filled d levels too high, so such a compound's gap is typically 0.6 to 1.1 eV too narrow, and can close."], "caution": "Some of these results are doubtful; see the notes after them.", "structure": {"cell": {"a": 5.075, "b": 7.727, "c": 13.024}, "sites": [["Ag", "4a", 0.0277, 0.1283, 0.4399], ["Ni", "4a", 0.018, 0.6125, 0.7445], ["Sb", "4a", -0.0054, 0.1524, 0.1333], ["S", "4a", 0.1638, 0.1246, 0.911], ["S", "4a", 0.1952, 0.3563, 0.7097], ["S", "4a", 0.2126, 0.6047, 0.8942]], "relaxed_in": "r²SCAN", "starting_structure": "a calculated one from the Open Quantum Materials Database"}, "values": {"host_band_gap_eV": 1.72, "stable_charges": [0, -1], "further_charges_may_be_stable": true, "transition_levels": [{"charges": "0/-1", "above_valence_band_eV": 0.07, "below_conduction_band_eV": 1.66, "kind": "shallow acceptor"}], "formation_energy_with_fermi_level_at_valence_band_top_eV": {"0": 1.26, "-1": 1.33}, "formation_energy_with_fermi_level_in_mid_gap_eV": 0.46, "growth_for_these_energies": {"favours_the_defect": "most", "chemical_potentials_from_elements_at_0_K_eV": {"Ag": -0.03}, "in_equilibrium_with": ["the phases into which the crystal would decompose, in its place", "solid NiS", "solid AgSbS₂ from the Materials Project", "solid Ni₃S₄ from the Materials Project", "solid NiSbS from the Materials Project"]}, "opposite_growth": {"chemical_potentials_from_elements_at_0_K_eV": {"Ag": 0.0}, "in_equilibrium_with": ["the phases into which the crystal would decompose, in its place", "elemental Ag"], "adds_to_formation_energy_eV": 0.03}}, "ground_state": {"method": "r²SCAN", "program": "our DFT code", "energy_above_hull_meV_per_atom": 33, "magnetic_order": "none"}, "notes_on_the_results": {"notes": ["Aligned by the mean electrostatic potential, HSE06's valence-band top lies 0.62 eV below r²SCAN's, and its conduction-band bottom 0.44 eV above r²SCAN's, whose gap is 0.67 eV with the supercell's settings. These values leave out spin–orbit coupling, which narrows the ground state's gap by 0.02 eV. Unless it is said below, a deep level stays put while those edges move, so its depth changes by that edge's shift.", "The level (0/−1) is shallow: no deeper state of its hole was found by a search that began in PBEsol, and a hydrogen-like model with a calculated band mass of 1.5 free-electron masses binds it by roughly 0.065 eV.", "At a charge of −1, its 4 nearest S (at first 2.49 to 2.58 Å away) move about 0.15 Å inwards.", "These energies put the crystal 33 meV per atom above its competing phases of other formulas, so it is taken as level with them, which narrows the chemical potentials' range or fixes them.", "With the Fermi level at the valence-band top, Ni on Ag's site and a distant vacancy of Ni together cost 0.5 eV less, so there this vacancy may turn into such a pair.", "With the Fermi level at the valence-band top, the formation energy is 2.56 eV at a charge of +1. By these runs that charge is never stable, and in a larger cell the defect may not keep it.", "With the Fermi level less than 0.40 eV below the conduction-band bottom its energy is below zero, so it would form until it had pushed the Fermi level back."], "on_the_method": {"known_error": "This sort of defect wasn't checked systematically, but donors' levels deeper than 0.1 eV were 0.4 eV from measured ones on average, and anion vacancies' 0.6 eV; formation energies were 0.5 eV off for Schottky and Frenkel pairs, nearly all in halides, and a like calculation of neutral oxygen vacancies was 0.8 eV off."}}, "run_times": {"this_property": ["Our DFT code, r²SCAN single point (24 atoms, 24 k-points): 36 s on 4 vCPUs (Intel Xeon).", "Our DFT code, HSE06 single point with band energies (24 atoms, 30 k-points, bands at 7 k-points): 3.8 min on 32 vCPUs (AMD EPYC).", "Our DFT code, r²SCAN single point with band energies (24 atoms, 48 k-points, bands at 4 k-points): 69 s on 4 vCPUs (Intel Xeon).", "Our DFT code, r²SCAN DFPT Γ-point phonons, permittivity and Born charges with their ground state (24 atoms, 80 k-points, further k-points of its own for the field's response): 9.6 min on 16 vCPUs (Intel Xeon).", "pydefect, finite-size charge corrections, 6 runs: 2 s each on 4 vCPUs, summing to 12 s.", "Its runs, timed or not, include those on the perfect crystal, and any on an element, but not those behind its hull of competing phases."]}}